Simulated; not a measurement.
{"formula": "Rb2U2ZrS6", "space_group": "C2/m", "property": "orbital make-up of the electronic states", "method": {"name": "r²SCAN+rVV10, with Löwdin's projections of the states", "program": "our DFT code", "known_error": "In our tests on 61 crystals, our DFT code and VASP agreed within 0.05 eV on a centre and 1 point on a share nine times in ten, but another choice of orbitals often changes a share by 10 to 60% of itself, and typically moves a centre by 0.1 eV, or by 0.3 for an early metal's d and 0.7 for a metal's p."}, "notes": ["Our DFT code projects the states on free atoms' orbitals, made orthogonal by Löwdin's method, and our own script averages over energy, so counts and shares are approximate.", "A shell's centre is the mean energy of the middle 80% of its filled states, over all its element's atoms, and its marks are the means around their 10% and 90% points. Its count includes its share of the bonds, so a formally empty shell has one too.", "Energies are from the Fermi level, and states are counted down to −12 eV, or −17 for Rb 4p, U 6d, Zr 4d and S 3p. A shell may have gaps between its marks, so its centre is a mean and needn't be a level. Weight in a distant band can pull a mark far out, and the centre too.", "In reality the 5f states of U are much changed by spin–orbit coupling and by correlation, which are left out, so their figures are only a rough guide.", "Densities of states are of both spins, and are converged to about 5%, except beside narrow peaks and in dips. Those at the Fermi level are averaged over about 0.1 eV, so beside a steep edge they take in its tail.", "The empty d shell of Rb isn't projected on, though those of Ca, Sr and Ba are. So the other atoms' figures take in part of that weight, and can read up to about a fifth higher than they would beside one of those three.", "The rest of the states lies in shells that aren't named, such as most elements' outer s, or in no orbital, as between the atoms. Most metals' empty p shells aren't projected on, so their neighbours' counts and shares take in part of that weight.", "The d shell of U is wide enough to take in part of the neighbours' states, so its weight in the filled states and at the Fermi level can be too high.", "These states are calculated without spin–orbit coupling, which would split Rb 4p.", "The remaining notes are on the crystal's structure and ground state.", "A partly filled 5f shell has several states in r²SCAN, and a calculation can end in one that is up to 0.1 eV per atom above the lowest, with another gap and another ranking of the magnetic orders.", "The ground state's moments on uranium are the spins alone, without the orbital moments that spin–orbit coupling brings. The real moments on uranium, and their order, may be quite different, or they may vanish.", "r²SCAN puts the filled 5f levels of uranium too high and the empty ones too low, which can close a gap, and then makes its magnetic order unreliable.", "r²SCAN+rVV10 can give a metal moments that are too large, or that the real one lacks, and can choose the wrong order."], "caution": "The crystal's structure or ground state is in some doubt; see the notes after the results.", "values": {"filled_shells": {"Rb 4p": {"electrons_per_atom": 6.0, "centre_eV": -12.33, "lower_mark_eV": -12.9, "upper_mark_eV": -12.1}, "U 6d": {"electrons_per_atom": 2.2, "centre_eV": null, "lower_mark_eV": null, "upper_mark_eV": -2.5}, "U 5f": {"electrons_per_atom": 3.0, "centre_eV": -0.78, "lower_mark_eV": -3.2, "upper_mark_eV": -0.2}, "Zr 4d": {"electrons_per_atom": 2.6, "centre_eV": null, "lower_mark_eV": null, "upper_mark_eV": -0.8}, "S 3p": {"electrons_per_atom": 4.7, "centre_eV": -3.85, "lower_mark_eV": -5.0, "upper_mark_eV": -2.8}}, "states_at_the_fermi_level_per_eV_per_atom": 0.13, "mean_states_per_eV_per_atom_in_ranges_from_the_fermi_level": {"−1.5 to 0 eV": 0.36, "−0.3 to 0 eV": 0.45, "0 to 0.3 eV": 0.16, "0 to 1.5 eV": 0.83}, "shares_at_the_fermi_level_percent": {"U 5f": 70, "S 3p": 12, "U 6d": 9, "Zr 4d": 7, "the rest": 3}, "states_at_the_fermi_level_per_eV_per_atom_of_its_element": {"U 6d": 0.059, "U 5f": 0.48, "Zr 4d": 0.099, "S 3p": 0.027}}, "structure": {"cell": {"a": 6.882, "b": 11.803, "c": 8.128, "beta": 106.51}, "sites": [["Rb", "4g", 0, 0.1696, 0], ["U", "4h", 0, 0.334, 0.5], ["Zr", "2c", 0, 0, 0.5], ["S", "4i", 0.2487, 0, 0.3094], ["S", "8j", 0.2226, 0.1578, 0.6907]], "relaxed_in": "r²SCAN+rVV10", "starting_structure": "a calculated one from the Alexandria database"}, "ground_state": {"method": "r²SCAN+rVV10", "program": "our DFT code", "energy_above_hull_meV_per_atom": 23, "magnetic_order": "ferromagnetic", "kind_of_order_is_decided_in_this_method": false}, "notes_on_the_results": {"notes": ["Part of U 6d lies far down, among the s bands, which pull its lower mark down to −13.7 eV, and can pull its centre too, which comes out at −5.58 eV, so neither is given as a value.", "Part of Zr 4d lies far down, among the s bands, which pull its lower mark down to −9.9 eV, and can pull its centre too, which comes out at −4.20 eV, so neither is given as a value.", "Within 1.5 eV of the Fermi level the density of states, per eV and atom and averaged over about 0.1 eV, is highest (1.74) at +1.40 eV. Unaveraged, it is under 0.002, as in a gap or a very light band, from about −2.52 to −0.77 eV.", "The remaining notes are on the crystal's structure and ground state.", "The magnetic order is undecided, since an order that lay near or below parallel spins in rougher runs has no final run on this structure.", "The ground state's bands, in r²SCAN+rVV10, touch or overlap only slightly, and that functional can close a real gap."]}, "run_times": {"this_property": ["Our DFT code, r²SCAN+rVV10 single point with density of states (22 atoms, 90 k-points, 540-point k-mesh for the density of states, spin-polarised): 13 min on 32 vCPUs (Intel Xeon)."]}}